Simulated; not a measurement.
{"formula": "Fr3V3O8", "space_group": "P-3m1", "property": "effective masses", "method": {"name": "r²SCAN+U without spin–orbit coupling or phonons, as the bare bands' conductivity masses, averaged over each edge's carriers at 300 K", "program": "The DFT code and BoltzTraP2 26.3.1"}, "notes": ["A carrier's mass is the harmonic mean over directions.", "The distance to the next band is the least at one k-point, among the states within 0.1 eV of the edge.", "The masses are averaged over magnetic domains.", "The moments are held in their order, which a real crystal may have lost at 300 K. Another order, even of nearly the same energy, can halve or double a heavy mass.", "Values are capped at 50 mₑ. A heavier mass is only rough, and the interpolation's noise can make it far too light.", "These masses can depend strongly on the U, and with the same U two codes differed by a quarter in one of our tests. Real carriers in such a crystal may hop as small polarons, which are left out.", "The remaining notes are on the crystal's structure and ground state.", "Nearly all the compounds of Fr from which the hull is built are copies of like elements' compounds, so a missing competing phase is likelier than usual.", "In our tests on oxides, the gap in r²SCAN with a U missed measured ones by 0.5 eV on average, and was about as often too wide as too narrow.", "r²SCAN+U can choose the wrong magnetic order, or give one to a crystal that really has none."], "caution": "Some of these results are doubtful; see the notes after them.", "structure": {"cell": {"a": 5.832, "c": 8.56}, "sites": [["Fr", "1a", 0, 0, 0], ["Fr", "2d", "1/3", "2/3", 0.2444], ["V", "1b", 0, 0, 0.5], ["V", "2d", "1/3", "2/3", 0.6893], ["O", "2d", "1/3", "2/3", 0.885], ["O", "6i", 0.169, 0.831, 0.6299]], "relaxed_in": "r²SCAN+U (U = 1 eV on V)", "starting_structure": "a guess, made by putting other elements into another crystal's structure, with its cell estimated from like compounds, by learned potentials and a fit to DFT's volumes"}, "values": {"electron_mass_mₑ": 38, "electron_masses_by_direction_mₑ": {"in the ab plane": 32, "along c": "over 50"}, "electron_density_of_states_mass_mₑ": 16, "effective_density_of_conduction_states_at_300_K_per_cm3": 1.6e+21, "distance_to_the_next_conduction_band_of_its_spin_eV": 0.57, "hole_mass_mₑ": 5.3, "hole_masses_by_direction_mₑ": {"in the ab plane": 3.5, "along c": "over 50"}, "hole_density_of_states_mass_mₑ": 8.1, "effective_density_of_valence_states_at_300_K_per_cm3": 5.8e+20, "distance_to_the_next_valence_band_of_its_spin_eV": 0.08}, "ground_state": {"method": "r²SCAN+U", "program": "dft", "energy_above_hull_meV_per_atom": 45, "magnetic_order": "antiferromagnetic"}, "notes_on_the_results": {"notes": ["Electrons: 32.2 mₑ in the ab plane and 60 along c, with a harmonic mean of 38.0. Their density-of-states mass, with all bands and valleys, is 16.0 mₑ. At the edge's own wavevector, the next band of its spin lies 0.70 eV higher. Among the states within 0.1 eV of the edge, that vertical distance falls to about 0.57 eV.", "Holes: 3.53 mₑ in the ab plane and 3300 along c, with a harmonic mean of 5.29. Their density-of-states mass, with all bands and valleys, is 8.15 mₑ. At the edge's own wavevector, the next band of its spin lies 0.22 eV lower. Among the states within 0.1 eV of the edge, that vertical distance falls to about 0.08 eV.", "The gap of these bands, 1.42 eV, is well under HSE06's, 2.59, but HSE06 can overstate the gaps of such compounds, so either may be the nearer.", "The magnetic cell is twice as large as the crystal's primitive cell. That folds the bands, so the next band can be the same one, brought from another wavevector."], "on_the_method": {"known_error": "We have no test on magnets or on bands as narrow as its electrons' and holes', whose masses depend strongly on the functional and the U, and whose real carriers often hop as small polarons."}}, "run_times": {"this_property": ["r²SCAN+U single point with band energies, 6 runs (28 atoms, 144 k-points, spin-polarised): from 85 s (bands at 1 k-point) to 6.8 min (bands at 271 k-points) on 16 vCPUs (Intel Xeon), summing to 24 min.", "BoltzTraP2, band interpolation and Boltzmann transport (28 atoms, 6 bands, 525 irreducible k-points): 5 s on 4 vCPUs (AMD EPYC).", "Together these used 6.3 vCPU-hours."]}}